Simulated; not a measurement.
{"material": "amorphous SiO₂/largely crystalline HfO₂ with an oxide layer of 50% Ce and 50% Sn", "family": "dipole layers between amorphous silica and largely crystalline hafnia", "design": {"dopant": "Sn", "codopant": "Ce", "share": 50}, "added_cations_1e14_per_cm2": {"Ce": 3.63, "Sn": 3.63}, "method": "Learned potentials made this structure. NEP89 quenched the two films, and PET-MAD relaxed them, and then, with every mass set to 25 u, melted the middle of the stack at 5000 K, held it at 3200 K for 4.5 ps, cooled it to 1400 K in 9 ps and then to 100 K, and relaxed it. r²SCAN at 500 eV (PAW, Γ point, dipole correction) then relaxed it for up to 12 steps, towards 0.12 eV/Å. Atoms tagged 0 stayed where the potentials put them, and those tagged 2 moved as one body. The undoped stacks' and crystalline oxides' values were calculated beforehand in the DFT code, with the same PAW files. A threshold shift is the vacuum step of a blank, which is the same stack with a layer of HfO₂, less this stack's.", "check_against_measurements": "This method missed its check: for six elements, differences between mean shifts were 0.32 V off, where 0.25 was allowed and predicting no change gives 0.44. That supports a large change's direction, and not its size. The other quantities are unchecked. No measured shift was compared for Ce. No measured shift was compared for Sn.", "limits": "There is no silicon channel, gate metal or fixed charge, and the layer was put at the interface by hand. The potentials have no explicit long-range electrostatics. PET-MAD's energies favour large dipoles more than r²SCAN's do, so it probably exaggerates differences between layers. The slab's free faces can set its gap. The melt's height is fixed by an assumed volume for each oxide, which the added thickness mostly repeats.", "note": "This is one small glass. Its step scatters from glass to glass by 0.6 to 1.2 V, depending on the layer, so only the mean of many is a prediction. A state's shares are as the DFT code divides it among the atoms, and another division would give other shares.", "zero_of_the_shifts": "The blank only adds HfO₂ to HfO₂, which should shift nothing, yet its vacuum step lies 0.26 ± 0.05 V from that of the stack with no layer, for an unknown cause. So the zero of these shifts is unsure by about that much, and those from the blank were mostly more negative than the measured ones.", "threshold_shift_of_all_cells_V": {"mean": -0.331, "standard_error": 0.055, "cells": 119, "mean_from_the_stack_with_no_layer": -0.073}, "r2SCAN": {"vacuum_step_hafnia_less_silica_eV": -1.271, "slab_gap_eV": 1.502, "highest_filled_state_shares": {"Si": 0.0, "O": 0.94, "Hf": 0.04, "Ce": 0.02, "Sn": 0.0}, "lowest_empty_state_shares": {"Si": 0.0, "O": 0.03, "Hf": 0.0, "Ce": 0.96, "Sn": 0.0}, "threshold_shift_V": -0.582, "largest_force_left_eV_per_angstrom": 0.101, "dopants": {"Ce": {"effective_coordination_number": 5.45, "oxygen_bond_angstrom": 2.276, "share_of_its_oxygens_on_Si": 0.23, "share_of_its_oxygens_on_Hf": 0.77}, "Sn": {"effective_coordination_number": 4.88, "oxygen_bond_angstrom": 2.005, "share_of_its_oxygens_on_Si": 0.38, "share_of_its_oxygens_on_Hf": 0.5}}, "Si_O_Si_bridges": 42, "oxygens_on_one_Si": 12, "O_O_bonds": 0}, "structure_from_the_learned_potentials": {"cell_angstrom": [10.5, 10.5, 29.0], "elements": "Si Si Si O O O O O Si O O O O O O O O O Si O Si O O O Si O O O O O Si O Si O O Si Si O Si Si Si O O O Si O O O Si O O Si O Si Si O O O O O O O O Si O O O Si Si O Si Si Hf O O Hf Hf O Hf O O O O O O Hf O Hf O Hf Hf O O Hf Hf O O O O Hf O O Hf O O O O Hf Hf Hf O Hf O O O O O Hf O O O O O Hf O Hf Hf O Hf O O O Hf O Hf O O O O O Hf O O O Ce Sn O O O O Ce O Ce O O O O O O Sn O Ce Sn O O O O Sn", "tags": "101000110010010110110100101010110101100011110110011011010001100101011000122122212221121222221212122211121121112211112121112121221111222221211121111111111111111111111111", "positions_angstrom": [[4.875, 7.904, 13.554], [5.356, 6.507, 5.697], [5.294, 2.285, 8.924], [4.18, 5.397, 5.536], [1.628, 4.806, 5.465], [1.114, 8.47, 7.631], [6.727, 10.316, 11.1], [4.476, 3.859, 12.366], [8.049, 5.33, 5.909], [6.78, 2.412, 8.362], [3.146, 1.762, 12.527], [6.089, 2.103, 5.845], [2.906, 4.525, 7.76], [4.055, 9.906, 11.193], [0.042, 10.028, 5.832], [6.238, 1.286, 13.276], [8.25, 6.172, 18.154], [6.75, 5.894, 5.104], [3.512, 4.353, 9.261], [5.734, 8.308, 12.256], [1.043, 8.726, 6.039], [5.478, 8.291, 9.596], [2.514, 9.02, 5.48], [9.442, 9.755, 8.165], [0.816, 0.851, 9.329], [4.476, 9.098, 7.383], [3.843, 8.997, 14.229], [7.927, 3.803, 6.417], [2.365, 8.147, 10.502], [8.487, 1.21, 6.614], [10.34, 5.318, 10.81], [0.513, 9.732, 9.944], [0.017, 8.71, 8.789], [8.792, 7.39, 14.152], [3.513, 2.834, 5.823], [2.435, 9.755, 10.852], [7.443, 0.668, 12.329], [0.571, 7.324, 5.379], [4.574, 1.642, 6.196], [4.758, 7.742, 8.217], [3.89, 2.66, 11.426], [10.497, 1.714, 10.357], [5.031, 1.91, 10.486], [10.157, 6.33, 12.04], [0.358, 5.767, 5.818], [10.297, 3.883, 11.542], [1.195, 5.83, 9.985], [5.62, 6.753, 7.28], [9.351, 6.058, 8.343], [2.851, 3.24, 10.265], [9.199, 5.096, 9.627], [4.083, 9.208, 5.802], [4.983, 3.872, 8.867], [7.505, 7.193, 15.12], [9.804, 0.37, 7.036], [9.661, 7.439, 9.16], [4.896, 7.964, 5.078], [0.142, 5.61, 7.438], [4.504, 1.344, 7.801], [8.46, 10.241, 13.215], [7.288, 5.642, 15.56], [0.369, 1.413, 7.741], [4.37, 0.25, 5.379], [9.875, 2.34, 11.718], [9.456, 5.36, 5.082], [3.663, 5.629, 10.28], [3.315, 7.041, 8.384], [2.563, 6.721, 9.823], [5.513, 9.223, 10.954], [8.207, 6.273, 7.229], [3.06, 4.377, 6.137], [7.349, 2.369, 6.826], [4.79, 4.87, 19.83], [9.927, 5.144, 23.866], [6.43, 7.951, 23.921], [10.424, 6.045, 14.005], [1.18, 9.102, 23.49], [9.929, 10.394, 23.867], [8.177, 3.851, 23.495], [1.941, 4.602, 18.19], [1.179, 7.632, 22.1], [1.177, 5.108, 21.908], [2.927, 5.144, 23.861], [9.563, 4.188, 14.486], [3.988, 6.658, 13.079], [2.929, 1.268, 22.391], [10.499, 1.847, 13.121], [8.18, 9.101, 23.494], [6.425, 2.701, 23.922], [6.428, 1.265, 22.397], [1.178, 3.852, 23.489], [8.176, 2.38, 22.108], [4.414, 8.18, 17.238], [2.929, 6.518, 22.391], [8.291, 4.973, 19.766], [4.687, 10.357, 21.909], [9.487, 9.011, 19.057], [2.929, 7.954, 23.917], [4.684, 5.108, 21.91], [4.679, 3.852, 23.492], [6.403, 3.664, 19.837], [10.451, 8.961, 16.213], [3.052, 1.357, 17.234], [8.179, 7.631, 22.105], [4.659, 4.031, 15.132], [8.297, 1.921, 11.707], [8.178, 5.105, 21.911], [0.653, 2.792, 14.807], [8.725, 4.513, 16.353], [6.399, 2.231, 18.365], [4.681, 7.632, 22.103], [9.926, 1.266, 22.394], [3.045, 0.949, 20.242], [1.255, 1.466, 18.273], [10.178, 3.953, 19.629], [6.323, 6.206, 20.165], [8.178, 10.356, 21.912], [8.123, 10.249, 19.801], [6.428, 5.142, 23.869], [9.814, 6.352, 20.311], [6.017, 7.631, 14.661], [3.115, 8.908, 19.875], [1.177, 10.357, 21.907], [9.929, 2.275, 18.533], [9.932, 7.953, 23.918], [4.657, 10.194, 19.808], [4.682, 9.102, 23.492], [1.176, 2.381, 22.1], [9.686, 7.671, 17.538], [6.382, 1.026, 20.253], [3.024, 5.977, 20.31], [8.2, 3.601, 18.168], [6.43, 6.515, 22.395], [4.679, 2.382, 22.102], [9.928, 6.517, 22.393], [6.429, 10.392, 23.87], [2.93, 10.394, 23.86], [9.87, 0.989, 20.237], [2.926, 2.704, 23.915], [1.08, 7.298, 18.296], [1.158, 5.608, 19.626], [4.292, 3.081, 18.11], [9.929, 2.703, 23.919], [10.031, 2.758, 16.504], [10.281, 9.496, 14.108], [3.488, 4.939, 13.761], [7.786, 8.084, 16.482], [4.82, 5.613, 17.974], [4.915, 0.707, 18.062], [2.348, 2.924, 16.046], [2.427, 8.044, 16.388], [10.072, 6.011, 16.231], [1.39, 9.976, 19.578], [4.116, 1.048, 15.313], [8.147, 1.066, 18.301], [6.79, 2.604, 16.325], [1.406, 0.649, 14.899], [1.73, 9.934, 12.331], [6.439, 9.047, 19.445], [5.605, 2.283, 14.83], [2.371, 0.547, 9.748], [6.135, 7.408, 17.968], [3.429, 4.488, 16.894], [1.067, 7.699, 14.265], [2.45, 9.932, 17.403], [1.538, 4.518, 13.871], [3.019, 6.0, 15.652], [2.999, 0.242, 13.735]]}, "structure_after_r2SCAN": {"cell_angstrom": [10.5, 10.5, 29.0], "elements": "Si Si Si O O O O O Si O O O O O O O O O Si O Si O O O Si O O O O O Si O Si O O Si Si O Si Si Si O O O Si O O O Si O O Si O Si Si O O O O O O O O Si O O O Si Si O Si Si Hf O O Hf Hf O Hf O O O O O O Hf O Hf O Hf Hf O O Hf Hf O O O O Hf O O Hf O O O O Hf Hf Hf O Hf O O O O O Hf O O O O O Hf O Hf Hf O Hf O O O Hf O Hf O O O O O Hf O O O Ce Sn O O O O Ce O Ce O O O O O O Sn O Ce Sn O O O O Sn", "tags": "101000110010010110110100101010110101100011110110011011010001100101011000122122212221121222221212122211121121112211112121112121221111222221211121111111111111111111111111", "positions_angstrom": [[5.024, 7.829, 13.467], [5.356, 6.507, 5.697], [5.303, 2.257, 8.913], [4.18, 5.397, 5.536], [1.628, 4.806, 5.465], [1.114, 8.47, 7.631], [6.806, 10.264, 10.902], [4.57, 3.757, 12.216], [8.049, 5.33, 5.909], [6.78, 2.412, 8.362], [3.17, 1.695, 12.492], [6.089, 2.103, 5.845], [2.906, 4.525, 7.76], [4.08, 9.798, 11.146], [0.042, 10.028, 5.832], [6.318, 1.11, 13.098], [8.391, 5.841, 17.814], [6.75, 5.894, 5.104], [3.5, 4.304, 9.256], [5.876, 8.351, 12.218], [1.043, 8.726, 6.039], [5.518, 8.224, 9.573], [2.514, 9.02, 5.48], [9.442, 9.755, 8.165], [0.88, 0.83, 9.275], [4.476, 9.098, 7.383], [3.913, 8.843, 14.136], [7.927, 3.803, 6.417], [2.299, 8.07, 10.467], [8.487, 1.21, 6.614], [10.35, 5.251, 10.726], [0.532, 9.733, 9.934], [0.017, 8.71, 8.789], [8.94, 7.303, 13.952], [3.513, 2.834, 5.823], [2.452, 9.678, 10.771], [7.547, 0.551, 12.156], [0.571, 7.324, 5.379], [4.574, 1.642, 6.196], [4.758, 7.742, 8.217], [3.902, 2.555, 11.353], [10.605, 1.745, 10.277], [5.033, 1.793, 10.439], [10.211, 6.304, 11.914], [0.358, 5.767, 5.818], [10.296, 3.846, 11.511], [1.195, 5.734, 9.882], [5.62, 6.753, 7.28], [9.351, 6.058, 8.343], [2.844, 3.152, 10.219], [9.177, 5.055, 9.585], [4.083, 9.208, 5.802], [4.983, 3.842, 8.901], [7.669, 7.073, 14.917], [9.804, 0.37, 7.036], [9.674, 7.431, 9.164], [4.896, 7.964, 5.078], [0.142, 5.61, 7.438], [4.504, 1.344, 7.801], [8.571, 10.105, 13.0], [7.428, 5.505, 15.262], [0.369, 1.413, 7.741], [4.37, 0.25, 5.379], [9.927, 2.283, 11.634], [9.456, 5.36, 5.082], [3.625, 5.576, 10.279], [3.315, 7.041, 8.384], [2.54, 6.661, 9.777], [5.575, 9.193, 10.885], [8.207, 6.273, 7.229], [3.06, 4.377, 6.137], [7.349, 2.369, 6.826], [4.951, 4.56, 19.515], [10.094, 4.838, 23.528], [6.598, 7.644, 23.584], [10.553, 5.855, 13.835], [1.348, 8.796, 23.153], [10.096, 10.087, 23.529], [8.345, 3.545, 23.157], [2.031, 4.295, 17.893], [1.346, 7.326, 21.762], [1.344, 4.801, 21.57], [3.095, 4.838, 23.524], [9.669, 4.002, 14.258], [4.237, 6.546, 12.933], [3.096, 0.962, 22.054], [10.582, 1.696, 12.976], [8.348, 8.794, 23.157], [6.593, 2.395, 23.584], [6.595, 0.958, 22.059], [1.345, 3.546, 23.152], [8.344, 2.074, 21.771], [4.549, 7.976, 17.084], [3.097, 6.212, 22.054], [8.424, 4.686, 19.465], [4.854, 10.051, 21.571], [9.678, 8.731, 18.829], [3.097, 7.648, 23.579], [4.851, 4.802, 21.572], [4.846, 3.545, 23.154], [6.563, 3.366, 19.576], [10.666, 8.707, 16.068], [3.213, 1.18, 17.071], [8.347, 7.325, 21.768], [4.779, 3.893, 14.919], [8.361, 1.848, 11.583], [8.345, 4.798, 21.574], [0.801, 2.632, 14.608], [8.775, 4.274, 16.098], [6.574, 1.956, 18.098], [4.848, 7.326, 21.766], [10.094, 0.959, 22.057], [3.234, 0.69, 19.85], [1.372, 1.203, 18.002], [10.317, 3.67, 19.371], [6.496, 5.909, 19.832], [8.345, 10.049, 21.574], [8.277, 9.967, 19.478], [6.595, 4.836, 23.531], [9.963, 6.091, 19.948], [6.166, 7.588, 14.586], [3.25, 8.622, 19.616], [1.344, 10.051, 21.57], [10.066, 2.016, 18.253], [10.099, 7.647, 23.58], [4.81, 9.882, 19.464], [4.85, 8.796, 23.155], [1.344, 2.074, 21.763], [9.855, 7.367, 17.336], [6.547, 0.735, 19.925], [3.193, 5.67, 19.976], [8.34, 3.306, 17.919], [6.597, 6.209, 22.058], [4.846, 2.076, 21.765], [10.095, 6.21, 22.056], [6.596, 10.086, 23.533], [3.097, 10.088, 23.523], [10.013, 0.706, 19.919], [3.094, 2.398, 23.578], [1.278, 7.023, 18.016], [1.309, 5.306, 19.35], [4.443, 2.87, 17.901], [10.096, 2.397, 23.582], [10.164, 2.579, 16.26], [10.399, 9.316, 13.936], [3.608, 4.857, 13.581], [8.003, 7.898, 16.307], [4.974, 5.361, 17.667], [5.107, 0.466, 17.755], [2.506, 2.715, 15.805], [2.54, 7.856, 16.173], [10.197, 5.782, 15.971], [1.517, 9.7, 19.276], [4.27, 0.895, 15.138], [8.305, 0.775, 17.963], [6.959, 2.504, 16.044], [1.484, 0.456, 14.766], [1.779, 9.851, 12.259], [6.604, 8.762, 19.139], [5.711, 2.159, 14.602], [2.432, 0.464, 9.658], [6.278, 7.133, 17.669], [3.555, 4.278, 16.649], [1.2, 7.525, 14.074], [2.663, 9.74, 17.181], [1.662, 4.394, 13.655], [3.127, 5.822, 15.442], [3.098, 0.105, 13.626]]}, "run_times": ["melt and quench of 2 cells with the learned potential PET-MAD, 64 runs (168 atoms): 2,200 to 5,643 s each on 4 vCPUs (AMD EPYC, Intel Xeon).", "r²SCAN relaxation, 127 runs (168 atoms): 482 to 7,716 s each on 16 vCPUs (AMD EPYC, Intel Xeon).", "HSE06 single point, 4 runs (168 atoms): 494 to 1,278 s each on 16 vCPUs (AMD EPYC, Intel Xeon)."]}